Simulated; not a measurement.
{"formula": "Zr3NiRhPdAl3", "space_group": "P-6", "property": "electric field gradients and quadrupole couplings", "method": {"name": "r²SCAN", "program": "our DFT code", "known_error": "In our tests on 74 crystals, 83 quadrupole couplings of various elements lay typically 10% from the measured ones, and within 25% four times in five, though small ones can be far off."}, "notes": ["The gradients are for atoms at rest. Vzz is the tensor's principal value of largest size. A coupling is the size of eQVzz/h, for the isotope's tabulated quadrupole moment Q (Stone, IAEA, INDC(NDS)-0833, 2021).", "The gradient at Pd is what is left of large parts that cancel. In our repeats of gradients over 0.3 × 10²¹ V/m² that passed our other checks, our DFT code's and VASP's sizes differed by over a quarter at 3 of 36 sites of Pd and 12 of 55 of Pt.", "The gradient at Ni is less sure than the known error says. In our repeats of gradients over 0.3 × 10²¹ V/m² that passed our other checks, our DFT code's and VASP's sizes differed by over a quarter at 17 of 48 sites of Ni and 12 of 44 of Ir, against 4% of all others."], "caution": "Some of these results are doubtful; see the notes after them.", "values": {"sites": {"Zr": {"Vzz_1e21_V_per_m2": 3.46, "asymmetry": 0.38, "isotope": "91Zr", "quadrupole_coupling_size_MHz": 14.7, "highest_NQR_line_MHz": 4.3}, "Ni": {"Vzz_1e21_V_per_m2": 3.42, "asymmetry": 0.0, "isotope": "61Ni", "quadrupole_coupling_size_MHz": 13.4, "highest_NQR_line_MHz": 6.69}, "Rh": {"Vzz_1e21_V_per_m2": 19.2, "asymmetry": 0.0}, "Pd": {"Vzz_1e21_V_per_m2": 16.3, "asymmetry": 0.0, "isotope": "105Pd", "quadrupole_coupling_size_MHz": 260, "highest_NQR_line_MHz": 77.9}, "Al": {"Vzz_1e21_V_per_m2": 0.94, "asymmetry": 0.65, "Vzz_axis": "along c", "isotope": "27Al", "quadrupole_coupling_size_MHz": 3.32, "highest_NQR_line_MHz": 0.931}}}, "structure": {"cell": {"a": 7.152, "c": 3.432}, "sites": [["Zr", "3j", 0.0091, 0.4053, 0], ["Ni", "1a", 0, 0, 0], ["Rh", "1d", "1/3", "2/3", 0.5], ["Pd", "1f", "2/3", "1/3", 0.5], ["Al", "3k", 0.2468, 0.2442, 0.5]], "relaxed_in": "r²SCAN", "starting_structure": "a calculated one from the Open Quantum Materials Database"}, "ground_state": {"method": "r²SCAN", "program": "our DFT code", "energy_above_hull_meV_per_atom": 0, "magnetic_order": "none"}, "notes_on_the_results": {"notes": ["By Löwdin's projections, Al's p orbital along the axis of Vzz holds 0.80 electrons, and the two across it 0.87 each on average. These counts move charge from anions to cations, so they compare only between sites with like neighbours, and to about 0.03 electron. In our tests an imbalance of under 0.2 electron followed the gradient poorly.", "At Zr, Ni, Rh and Pd, a coarser mesh of k-points may change the gradient by up to a quarter, or by 0.04 × 10²¹ V/m² where it is small."]}, "run_times": {"this_property": ["Our DFT code, r²SCAN single point with electric field gradients, 2 runs (9 atoms): 16 s (1,539 k-points) and 22 s (3,456 k-points) on 16 vCPUs (AMD EPYC).", "Our DFT code, r²SCAN single point (9 atoms, 686 k-points): 34 s on 4 vCPUs (AMD EPYC).", "Together these used 12 vCPU-minutes."]}}